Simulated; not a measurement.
{"formula": "Pt5ZnAl2", "space_group": "Cmmm", "property": "plasma frequency and Fermi velocity", "method": {"name": "r²SCAN", "program": "The DFT code and BoltzTraP2 26.3.1", "known_error": "In our tests on 28 metals, its plasma frequencies missed the measured ones by 13% in the median and were mostly too high, most of all in the magnets Fe and FeSn, at 1.7 and 2.6 times the measured."}, "notes": ["BoltzTraP2 interpolated the bands from 5381 irreducible k-points. The sums over the Fermi surface are at 300 K, without spin–orbit coupling. The plasma frequency is Drude's, unscreened. All electrons are taken to have one mean free path λ, which isn't calculated. Correlations that make electrons heavier are left out."], "values": {"plasma_frequency_eV": 3.09, "rms_fermi_velocity_1e5_m_per_s": 6.13, "resistivity_times_mean_free_path_1e-16_ohm_m2": 32.9, "lowest_plasma_frequency_eV": 2.8, "highest_plasma_frequency_eV": 3.61, "resistivity_times_mean_free_path_along_best_axis_1e-16_ohm_m2": 26.6, "resistivity_times_mean_free_path_along_worst_axis_1e-16_ohm_m2": 37.5}, "structure": {"cell": {"a": 7.35, "b": 7.985, "c": 3.946}, "sites": [["Pt", "2a", 0, 0, 0], ["Pt", "4e", 0.25, 0.25, 0], ["Pt", "4h", 0.28, 0, 0.5], ["Zn", "2b", 0.5, 0, 0], ["Al", "4j", 0, 0.2243, 0.5]], "relaxed_in": "r²SCAN", "starting_structure": "a calculated one, made by putting other elements into a structure from the Materials Project or the Crystallography Open Database and relaxing it with the learned potential PET-OMat"}, "ground_state": {"method": "r²SCAN", "program": "dft", "energy_above_hull_meV_per_atom": 4, "magnetic_order": "none"}, "notes_on_the_results": {"notes": ["The plasma frequency is 3.61 eV along a, 2.80 along c and 2.80 along b, with a root mean square of 3.09. On their own k-mesh, these sums have 0.14 states per eV and atom at the Fermi level.", "The resistivity times λ is 26.6 × 10⁻¹⁶ Ω m² along a, 37.2 along c and 37.5 along b, with a harmonic mean of 32.9."]}, "run_times": {"this_property": ["r²SCAN single point with band energies (8 atoms, 360 k-points, bands at 124 k-points): 22 s on 4 vCPUs (AMD EPYC).", "r²SCAN single point with band energies, 12 runs (8 atoms, 360 k-points): from 8 s (bands at 283 k-points) to 19 s (bands at 1,346 k-points) on 16 vCPUs, summing to 2.6 min.", "BoltzTraP2, band interpolation and Boltzmann transport, 4 runs (8 atoms, 4 bands): from 5 s (124 irreducible k-points) to 22 s (1,969 irreducible k-points) on 4 vCPUs (Intel Xeon), summing to 43 s.", "BoltzTraP2, band interpolation and Boltzmann transport (8 atoms, 4 bands, 5,381 irreducible k-points): 91 s on 32 vCPUs (Intel Xeon).", "Together these used 95 vCPU-minutes."]}}